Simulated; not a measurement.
{"formula": "Ga7AlP8", "space_group": "F-43m", "property": "Seebeck coefficient against doping and temperature", "of": {"carriers": "electrons"}, "method": {"name": "Boltzmann equation at a constant relaxation time, on r²SCAN's bands with spin–orbit coupling", "program": "The DFT code and BoltzTraP2 26.3.1"}, "notes": ["BoltzTraP2 interpolated the bands from 120 k-points that symmetry leaves distinct, and misses further points near the edges by about 1 meV.", "Each mass is that of one parabolic band with as many electrons and the same conductivity or Seebeck coefficient.", "While one sign of carrier conducts, the coefficient depends on how the relaxation time changes with energy, and not on its length. The second set of values has scattering in proportion to the density of states, which in doped crystals missed measurements by more, nearly always falling short, and sometimes had the wrong sign.", "Doping only moves the Fermi level in the static crystal's bands, which is crude at 10²¹ per cm³. Phonon drag and polarons are left out, and whether the crystal can be so doped or so heated isn't calculated.", "The remaining notes are on the crystal's structure and ground state.", "The gap in r²SCAN is typically 20 to 30% too narrow, by our tests."], "caution": "Some of these results are doubtful; see the notes after them.", "structure": {"cell": {"a": 10.912}, "sites": [["Ga", "4a", 0, 0, 0], ["Ga", "24g", 0.0001, 0.25, 0.25], ["Al", "4b", 0.5, 0.5, 0.5], ["P", "16e", 0.375, 0.375, 0.375], ["P", "16e", 0.875, 0.875, 0.875]], "relaxed_in": "r²SCAN", "starting_structure": "an ordered model of a disordered alloy, made by putting other elements into a structure from the Materials Project or the Crystallography Open Database and relaxing it with the learned potential PET-OMat"}, "values": {"net_doping_per_cm3": [1e+18, 1e+19, 1e+20, 1e+21], "seebeck_coefficient_microvolt_per_K": {"300 K": [-522, -325, -141, -49], "600 K": [-614, -417, -226, -96], "900 K": [-681, -483, -290, -137]}, "seebeck_coefficient_with_scattering_by_density_of_states_microvolt_per_K": {"300 K": [-477, -282, -104, -20], "600 K": [-562, -364, -175, -48], "900 K": [-616, -418, -225, -78]}, "conductivity_over_relaxation_time_1e18_per_ohm_m_s": {"300 K": [0.08, 0.79, 7.5, 59], "600 K": [0.071, 0.7, 6.8, 60], "900 K": [0.066, 0.66, 6.5, 61]}, "undoped_seebeck_coefficient_microvolt_per_K": {"900 K": -90}, "undoped_seebeck_coefficient_with_scattering_by_density_of_states_microvolt_per_K": {"900 K": -90}, "undoped_conductivity_over_relaxation_time_1e18_per_ohm_m_s": {"900 K": 0.00018}, "undoped_carriers_of_each_sign_per_cm3": {"900 K": 1500000000000000.0}, "fermi_level_above_the_conduction_band_bottom_eV": {"300 K": [-0.09, -0.03, 0.05, 0.25], "600 K": [-0.25, -0.12, 0.01, 0.24], "900 K": [-0.42, -0.24, -0.05, 0.22]}, "conductivity_mass_in_electron_masses": {"300 K": [0.35, 0.36, 0.38, 0.48], "600 K": [0.4, 0.4, 0.41, 0.47], "900 K": [0.43, 0.43, 0.43, 0.46]}, "seebeck_mass_in_electron_masses": {"300 K": [1.3, 1.2, 1.2, 1.7], "600 K": [1.3, 1.3, 1.3, 1.7], "900 K": [1.4, 1.4, 1.5, 1.8]}, "highest_power_factor_over_relaxation_time_1e10_W_per_m_K2_s": {"300 K": 15, "600 K": 56, "900 K": 110}, "doping_at_that_power_factor_per_cm3": {"300 K": 8e+19, "600 K": 1e+21, "900 K": 1e+21}, "seebeck_coefficient_at_that_power_factor_microvolt_per_K": {"300 K": -155, "600 K": -96, "900 K": -137}, "with_a_coefficient_of_at_least_100_microvolt_per_K": {"highest_power_factor_over_relaxation_time_1e10_W_per_m_K2_s": {"600 K": 53}, "doping_at_that_power_factor_per_cm3": {"600 K": 9e+20}, "seebeck_coefficient_at_that_power_factor_microvolt_per_K": {"600 K": -101}}, "gap_of_these_bands_eV": 1.83}, "ground_state": {"method": "r²SCAN", "program": "dft", "energy_above_hull_meV_per_atom": 2, "magnetic_order": "none"}, "notes_on_the_results": {"notes": ["The bands have a gap of 1.83 eV, against a gap of 1.86 eV without spin–orbit coupling.", "Within 0.3 eV of their bottom, the conduction bands have minima at a point near k = (0.28, 0, 0) (6 valleys), at Γ (one valley, shared by 3 bands of one spin, 0.05 eV higher), at Γ (one valley, shared by 2 bands, 0.19 eV higher), at Γ (one valley, shared by 3 bands, 0.22 eV higher) and further off at other points. Here k is in the reciprocal axes of the conventional cell. Valleys with a barrier of under 15 meV between them count as one. Where the coupling parts the spins, a valley that is named for a point may lie beside it.", "The undoped values hang on the gap, and the coefficient above all on the assumption that electrons and holes have the same relaxation time. At 900 K they hold only for a perfect crystal, since a real one's defects can outnumber so few carriers. At 900 K the coefficient can be tens of μV/K off, since the sums count no state over 18 kT from the Fermi level. At 300 and 600 K the gap is too wide for the sums to give them.", "The highest power factor is sought among the dopings of 10¹⁷ to 10²¹ per cm³ that give the coefficient the carriers' own sign, and leave the Fermi level within 0.5 eV of the gap. At 600 and 900 K it is still rising at one of those limits. At 600 K its coefficient is under 100 μV/K in size, so the carriers' own conduction of heat would leave a poor thermoelectric."], "on_the_method": {"known_error": "In our only tests with gaps over 1 eV in r²SCAN, on three oxides and TiCoSb, whose gaps reach 2.2 eV, it fell short of all 14 measured coefficients, typically by a third."}}, "run_times": {"this_property": ["r²SCAN+SOC single point with band energies, 4 runs (16 atoms, 3×3×3 k-mesh): from 8 s (bands at 14 k-points) to 37 s (bands at 51 k-points) on 16 vCPUs (AMD EPYC), summing to 89 s.", "BoltzTraP2, band interpolation and Boltzmann transport (16 atoms, 42 bands, 120 irreducible k-points): 12 s on 4 vCPUs (AMD EPYC).", "BoltzTraP2, band interpolation and search for valleys (16 atoms, 42 bands, 120 irreducible k-points): 16 s on 4 vCPUs (AMD EPYC).", "Together these used 26 vCPU-minutes."]}}